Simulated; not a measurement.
{"formula": "Pr3OsO7", "space_group": "Cmcm", "property": "Bader charges", "method": {"name": "r²SCAN, with Bader's analysis of the density", "program": "our DFT code", "known_error": "In our tests on ten compounds of lanthanides with 4f in the core, our DFT code's charge on the lanthanide was 0.03 to 0.08 e higher than VASP's, and no other element's differed by more."}, "notes": ["Sites are numbered by element in the order of the structure's list, and are given only where an element's atoms differ by 0.05 e or more.", "A Bader charge is not an oxidation state: in a salt it's usually smaller, and in an alloy it also counts how the atoms share the space.", "Our own script averages the atoms' charges, and gives any maximum of the density on a bond between two like atoms of a non-metal or metalloid to those atoms.", "The values leave out spin–orbit coupling.", "The remaining notes are on the crystal's structure and ground state.", "Pr is calculated as trivalent, with its 4f electrons held in the core, so their moment and levels are left out. Its PAW file is pslibrary's, regenerated with an added f projector that was set by agreement with VASP.", "Pr's filled 4f level can really lie above the anions' bands, and narrow the gap greatly.", "With spin–orbit coupling a gap in r²SCAN is usually too narrow, so it needn't be nearer the real one than the gap without.", "The ground state's values with spin–orbit coupling are our DFT code's without it, plus the changes that VASP finds in r²SCAN, since our DFT code can't add it with our PAW files that hold 4f electrons in the core.", "The magnetic orders were compared without spin–orbit coupling, which is strong on Os, and can change which is lowest.", "r²SCAN can choose the wrong magnetic order, or give one to a crystal that really has none."], "caution": "The crystal's structure or ground state is in some doubt; see the notes after the results.", "values": {"mean_charges_e": {"Pr": 2.23, "Os": 2.33, "O": -1.29}, "charges_of_unlike_sites_e": {"O1": -1.15, "O2": -1.43, "O3": -1.25}, "mean_basin_volumes_Å3": {"Pr": 17.0, "Os": 10.8, "O": 13.7}}, "structure": {"cell": {"a": 11.078, "b": 7.501, "c": 7.592}, "sites": [["Pr", "4a", 0, 0, 0], ["Pr", "8g", 0.2229, 0.3078, 0.25], ["Os", "4b", 0, 0.5, 0], ["O", "4c", 0, 0.4271, 0.25], ["O", "8g", 0.1313, 0.0282, 0.25], ["O", "16h", 0.124, 0.3157, 0.5381]], "relaxed_in": "r²SCAN", "starting_structure": "a calculated one from the Materials Project"}, "ground_state": {"method": "r²SCAN", "program": "our DFT code", "energy_above_hull_meV_per_atom": 0, "magnetic_order_without_4f_moments": "antiferromagnetic"}, "notes_on_the_results": {"notes": ["The remaining notes are on the crystal's structure and ground state.", "The ground state's band edges weren't searched for again with spin–orbit coupling, so its gap with that may be too wide.", "Without a U, the gap in r²SCAN of a compound with moments on an open d shell can be several times too narrow."]}, "run_times": {"this_property": ["Our DFT code, r²SCAN single point with Bader charges (44 atoms, 75 k-points, spin-polarised): 55 s on 16 vCPUs (AMD EPYC)."]}}